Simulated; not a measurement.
{"series": "Single H atoms in oxygen vacancies in amorphous In–Hf–Zn oxide (In:Hf:Zn = 3:1:2)", "what_changes": "the site, named by the metals about the O that was taken out", "about": "These values are gathered from the members' own records, and the series may have further members that aren't given here. A pair of members is compared in the methods that have both. The methods disagree on it if two put it in opposite orders, each by more than any stated margin, and it's otherwise too close to tell if one is within that margin. Signs are counted likewise. A percentage is null where the mean size is within the margin. Agreement between methods doesn't show that they're right.", "quantities": [{"quantity": "the level (+1/−1) from the conduction edge, in eV", "methods_and_checks": ["Plane-wave PAW DFT, in periodic amorphous cells of 52 to 72 metal atoms that a learned potential quenched and r²SCAN relaxed. r²SCAN found the structures, and the hybrids are single points there. DD-PBE0 has 1/ε∞ of exact exchange, and HISS is a double range-separated hybrid. \"HSE06, relaxed\" is no single point, but has each structure converged again in HSE06. At each charge DFT relaxed starting structures about the site, and for a full shell that stayed there a learned potential proposed more. The lowest form at the site was taken, which needn't be the lowest in the cell. Where hops were searched, it then settled, step by step, into any lower minimum that it reaches with its electrons kept, either over less than 0.2 eV or, if that minimum is no hop away, by a way no higher than its lowest hop. Values are for the settled form unless they say otherwise. Only forms with the H on metal were searched, and a hydroxyl beside trapped electrons may lie lower, as one did by 1.1 eV in r²SCAN in a cell of amorphous SnO₂. Further electrons count as the defect's if a metal within 4.2 Å of the H has a good share of them, so their trap may be a new bond beside it. Some starts at −1 moved metals, an O or the H by 1 to 3 Å to make room for one, and how fast such a form arises is unknown. The learned potential followed up only the first round of those starts, and only where that gave a new or lower form. A formation energy has the Fermi level at the conduction edge, counts O from ½O₂ and H from ½H₂ at rest, and has Kumagai and Oba's correction for a charge's images. A level (q/q′) is the Fermi level at which those charges tie. Levels are counted from the same method's conduction edge in the perfect cell, with its atoms at rest, so a negative one is in the gap and a positive one in the band. A site that has no such form, as one that traps nothing, has no value. A random sample of defects was repeated, across some tens of amorphous oxides of In or Sn with various other cations. From each method's conduction edge, 136 levels lay on average 0.53 eV higher in r²SCAN than in the RPA with G₀W₀'s edge, and 0.38 higher in HSE06 (20 and 14% of G₀W₀'s gap). DD-PBE0's and HISS's differed from the RPA's by 2 and 4% of it (root mean squares), though their gaps are 19 and 23% wider. None of those was a one-electron level, or that of a hydroxyl's own search. Shallow forms may ionise in a larger cell. Nothing that this method gives for defects in this film has been checked against measurements. Against six measured amorphous oxides with Sn or Mg, HSE06's gaps were on average 31% too narrow, and HISS's and DD-PBE0's 12 and 15% off (root mean squares). What follows is of the same method in oxides of In, Ga and Zn alone. We found no measured thermodynamic level or formation energy of this defect in an amorphous film, so those and their trends with composition are unchecked. In crystalline ZnO, r²SCAN makes H on an O site a shallow donor, as is observed. Five of hydrogen's harmonic wavenumbers in crystalline ZnO and In₂O₃ were 5.3% from measured ones in r²SCAN (root mean square, with the stretches' anharmonicity taken out), which just misses our bar of 5%. This defect's two were 8% low and 5% high. HSE06's gap of amorphous InGaZnO₄ is 21% under measured ones, and DD-PBE0's and HISS's are 8 to 9% over."], "members": [{"member": "cell 1, site 123 (Hf2Zn)", "r²SCAN": 1.09, "HSE06": 0.94, "DD-PBE0": 0.62, "HISS": 0.7, "HSE06, relaxed": 0.9}, {"member": "cell 1, site 124 (In2Hf)", "r²SCAN": 0.32, "HSE06": 0.12, "DD-PBE0": -0.2, "HISS": -0.22, "HSE06, relaxed": 0.1}, {"member": "cell 2, site 131 (In2HfZn)", "r²SCAN": 0.71, "HSE06": 0.51, "DD-PBE0": 0.19, "HISS": 0.27, "HSE06, relaxed": 0.46}, {"member": "cell 2, site 99 (In4)", "note": "Its trapped form is shallow in r²SCAN.", "r²SCAN": 0.43, "HSE06": 0.18, "DD-PBE0": -0.14, "HISS": -0.19, "HSE06, relaxed": 0.13}, {"member": "cell 3, site 78 (In3)", "note": "Its defect led to a lower form of the cell.", "r²SCAN": 0.28, "HSE06": 0.08, "DD-PBE0": -0.24, "HISS": -0.26, "HSE06, relaxed": 0.04}, {"member": "cell 3, site 84 (In2Hf2)", "r²SCAN": 0.69, "HSE06": 0.45, "DD-PBE0": 0.13, "HISS": 0.13, "HSE06, relaxed": 0.41}, {"member": "cell 4, site 125 (Hf2)", "r²SCAN": 0.34, "HSE06": 0.18, "DD-PBE0": -0.14, "HISS": -0.09, "HSE06, relaxed": 0.15}, {"member": "cell 4, site 89 (InHfZn2)", "r²SCAN": 0.57, "HSE06": 0.43, "DD-PBE0": 0.11, "HISS": 0.2, "HSE06, relaxed": 0.39}, {"member": "cell 5, site 60 (In3Zn)", "r²SCAN": 0.28, "HSE06": 0.01, "DD-PBE0": -0.31, "HISS": -0.35, "HSE06, relaxed": -0.03}, {"member": "cell 5, site 66 (In2Zn2)", "r²SCAN": 0.52, "HSE06": 0.35, "DD-PBE0": 0.03, "HISS": 0.1, "HSE06, relaxed": 0.32}, {"member": "cell 6, site 91 (InHf2)", "r²SCAN": 0.49, "HSE06": 0.37, "DD-PBE0": 0.04, "HISS": 0.1, "HSE06, relaxed": 0.34}, {"member": "cell 6, site 97 (In2Zn2)", "r²SCAN": 0.76, "HSE06": 0.54, "DD-PBE0": 0.23, "HISS": 0.25, "HSE06, relaxed": 0.51}], "agreement": {"margin": 0.05, "all methods": {"on_each_member's_sign": {"agree": 5, "disagree": 5, "too_close_to_tell": 2}, "on_each_pair's_order": {"agree": 51, "disagree": 2, "too_close_to_tell": 13}}, "HSE06 against r²SCAN": {"on_each_member's_sign": {"agree": 11, "disagree": 0, "too_close_to_tell": 1}, "on_each_pair's_order": {"agree": 56, "disagree": 0, "too_close_to_tell": 10}, "mean_difference": -0.193, "mean_absolute_difference_as_percent_of_the_mean_size": 35.8, "mean_absolute_difference_in_changes_between_members_as_percent_of_their_mean_size": 20.2}, "DD-PBE0 against r²SCAN": {"on_each_member's_sign": {"agree": 5, "disagree": 5, "too_close_to_tell": 2}, "on_each_pair's_order": {"agree": 56, "disagree": 0, "too_close_to_tell": 10}, "mean_difference": -0.513, "mean_absolute_difference_as_percent_of_the_mean_size": 95.1, "mean_absolute_difference_in_changes_between_members_as_percent_of_their_mean_size": 19.3}, "HISS against r²SCAN": {"on_each_member's_sign": {"agree": 7, "disagree": 5}, "on_each_pair's_order": {"agree": 52, "disagree": 2, "too_close_to_tell": 12}, "mean_difference": -0.487, "mean_absolute_difference_as_percent_of_the_mean_size": 90.1, "mean_absolute_difference_in_changes_between_members_as_percent_of_their_mean_size": 39.2}, "HSE06, relaxed against r²SCAN": {"on_each_member's_sign": {"agree": 10, "disagree": 0, "too_close_to_tell": 2}, "on_each_pair's_order": {"agree": 54, "disagree": 0, "too_close_to_tell": 12}, "mean_difference": -0.23, "mean_absolute_difference_as_percent_of_the_mean_size": 42.6, "mean_absolute_difference_in_changes_between_members_as_percent_of_their_mean_size": 21.7}}}, {"quantity": "the level (+1/−1) from the conduction edge once each charge has made the most downhill of its lowest few hops, if any, in eV", "methods_and_checks": ["Plane-wave PAW DFT, in periodic amorphous cells of 52 to 72 metal atoms that a learned potential quenched and r²SCAN relaxed. r²SCAN found the structures, and the hybrids are single points there. DD-PBE0 has 1/ε∞ of exact exchange, and HISS is a double range-separated hybrid. \"HSE06, relaxed\" is no single point, but has each structure converged again in HSE06. At each charge DFT relaxed starting structures about the site, and for a full shell that stayed there a learned potential proposed more. The lowest form at the site was taken, which needn't be the lowest in the cell. Where hops were searched, it then settled, step by step, into any lower minimum that it reaches with its electrons kept, either over less than 0.2 eV or, if that minimum is no hop away, by a way no higher than its lowest hop. Values are for the settled form unless they say otherwise. Only forms with the H on metal were searched, and a hydroxyl beside trapped electrons may lie lower, as one did by 1.1 eV in r²SCAN in a cell of amorphous SnO₂. Further electrons count as the defect's if a metal within 4.2 Å of the H has a good share of them, so their trap may be a new bond beside it. Some starts at −1 moved metals, an O or the H by 1 to 3 Å to make room for one, and how fast such a form arises is unknown. The learned potential followed up only the first round of those starts, and only where that gave a new or lower form. A formation energy has the Fermi level at the conduction edge, counts O from ½O₂ and H from ½H₂ at rest, and has Kumagai and Oba's correction for a charge's images. A level (q/q′) is the Fermi level at which those charges tie. Levels are counted from the same method's conduction edge in the perfect cell, with its atoms at rest, so a negative one is in the gap and a positive one in the band. A site that has no such form, as one that traps nothing, has no value. A random sample of defects was repeated, across some tens of amorphous oxides of In or Sn with various other cations. From each method's conduction edge, 136 levels lay on average 0.53 eV higher in r²SCAN than in the RPA with G₀W₀'s edge, and 0.38 higher in HSE06 (20 and 14% of G₀W₀'s gap). DD-PBE0's and HISS's differed from the RPA's by 2 and 4% of it (root mean squares), though their gaps are 19 and 23% wider. None of those was a one-electron level, or that of a hydroxyl's own search. Shallow forms may ionise in a larger cell. Nothing that this method gives for defects in this film has been checked against measurements. Against six measured amorphous oxides with Sn or Mg, HSE06's gaps were on average 31% too narrow, and HISS's and DD-PBE0's 12 and 15% off (root mean squares). What follows is of the same method in oxides of In, Ga and Zn alone. We found no measured thermodynamic level or formation energy of this defect in an amorphous film, so those and their trends with composition are unchecked. In crystalline ZnO, r²SCAN makes H on an O site a shallow donor, as is observed. Five of hydrogen's harmonic wavenumbers in crystalline ZnO and In₂O₃ were 5.3% from measured ones in r²SCAN (root mean square, with the stretches' anharmonicity taken out), which just misses our bar of 5%. This defect's two were 8% low and 5% high. HSE06's gap of amorphous InGaZnO₄ is 21% under measured ones, and DD-PBE0's and HISS's are 8 to 9% over."], "members": [{"member": "cell 1, site 123 (Hf2Zn)", "r²SCAN": 1.09, "HSE06": 0.94, "DD-PBE0": 0.62, "HISS": 0.7, "HSE06, relaxed": 0.9}, {"member": "cell 1, site 124 (In2Hf)", "r²SCAN": 0.65, "HSE06": 0.48, "DD-PBE0": 0.16, "HISS": 0.17, "HSE06, relaxed": 0.45}, {"member": "cell 2, site 131 (In2HfZn)", "r²SCAN": 0.71, "HSE06": 0.51, "DD-PBE0": 0.19, "HISS": 0.27, "HSE06, relaxed": 0.46}, {"member": "cell 2, site 99 (In4)", "note": "Its trapped form is shallow in r²SCAN.", "r²SCAN": 0.43, "HSE06": 0.18, "DD-PBE0": -0.14, "HISS": -0.19, "HSE06, relaxed": 0.13}, {"member": "cell 3, site 78 (In3)", "note": "Its defect led to a lower form of the cell.", "r²SCAN": 0.45, "HSE06": 0.21, "DD-PBE0": -0.12, "HISS": -0.2, "HSE06, relaxed": 0.16}, {"member": "cell 3, site 84 (In2Hf2)", "r²SCAN": 0.69, "HSE06": 0.45, "DD-PBE0": 0.13, "HISS": 0.13, "HSE06, relaxed": 0.41}, {"member": "cell 4, site 125 (Hf2)", "r²SCAN": 0.34, "HSE06": 0.18, "DD-PBE0": -0.14, "HISS": -0.09, "HSE06, relaxed": 0.15}, {"member": "cell 4, site 89 (InHfZn2)", "r²SCAN": 0.66, "HSE06": 0.56, "DD-PBE0": 0.24, "HISS": 0.25, "HSE06, relaxed": 0.52}, {"member": "cell 5, site 60 (In3Zn)", "r²SCAN": 0.72, "HSE06": 0.53, "DD-PBE0": 0.22, "HISS": 0.19, "HSE06, relaxed": 0.5}, {"member": "cell 5, site 66 (In2Zn2)", "r²SCAN": 0.81, "HSE06": 0.66, "DD-PBE0": 0.34, "HISS": 0.33, "HSE06, relaxed": 0.64}, {"member": "cell 6, site 91 (InHf2)", "r²SCAN": 0.49, "HSE06": 0.37, "DD-PBE0": 0.04, "HISS": 0.1, "HSE06, relaxed": 0.34}, {"member": "cell 6, site 97 (In2Zn2)", "r²SCAN": 0.76, "HSE06": 0.54, "DD-PBE0": 0.23, "HISS": 0.25, "HSE06, relaxed": 0.51}], "agreement": {"margin": 0.05, "all methods": {"on_each_member's_sign": {"agree": 8, "disagree": 3, "too_close_to_tell": 1}, "on_each_pair's_order": {"agree": 47, "disagree": 3, "too_close_to_tell": 16}}, "HSE06 against r²SCAN": {"on_each_member's_sign": {"agree": 12, "disagree": 0}, "on_each_pair's_order": {"agree": 48, "disagree": 0, "too_close_to_tell": 18}, "mean_difference": -0.182, "mean_absolute_difference_as_percent_of_the_mean_size": 28.1, "mean_absolute_difference_in_changes_between_members_as_percent_of_their_mean_size": 25.3}, "DD-PBE0 against r²SCAN": {"on_each_member's_sign": {"agree": 8, "disagree": 3, "too_close_to_tell": 1}, "on_each_pair's_order": {"agree": 49, "disagree": 0, "too_close_to_tell": 17}, "mean_difference": -0.503, "mean_absolute_difference_as_percent_of_the_mean_size": 77.3, "mean_absolute_difference_in_changes_between_members_as_percent_of_their_mean_size": 24.9}, "HISS against r²SCAN": {"on_each_member's_sign": {"agree": 9, "disagree": 3}, "on_each_pair's_order": {"agree": 48, "disagree": 3, "too_close_to_tell": 15}, "mean_difference": -0.491, "mean_absolute_difference_as_percent_of_the_mean_size": 75.5, "mean_absolute_difference_in_changes_between_members_as_percent_of_their_mean_size": 44.0}, "HSE06, relaxed against r²SCAN": {"on_each_member's_sign": {"agree": 12, "disagree": 0}, "on_each_pair's_order": {"agree": 48, "disagree": 0, "too_close_to_tell": 18}, "mean_difference": -0.219, "mean_absolute_difference_as_percent_of_the_mean_size": 33.7, "mean_absolute_difference_in_changes_between_members_as_percent_of_their_mean_size": 28.2}}}, {"quantity": "the formation energy at charge +1, in eV", "methods_and_checks": ["Plane-wave PAW DFT, in periodic amorphous cells of 52 to 72 metal atoms that a learned potential quenched and r²SCAN relaxed. r²SCAN found the structures, and the hybrids are single points there. DD-PBE0 has 1/ε∞ of exact exchange, and HISS is a double range-separated hybrid. \"HSE06, relaxed\" is no single point, but has each structure converged again in HSE06. At each charge DFT relaxed starting structures about the site, and for a full shell that stayed there a learned potential proposed more. The lowest form at the site was taken, which needn't be the lowest in the cell. Where hops were searched, it then settled, step by step, into any lower minimum that it reaches with its electrons kept, either over less than 0.2 eV or, if that minimum is no hop away, by a way no higher than its lowest hop. Values are for the settled form unless they say otherwise. Only forms with the H on metal were searched, and a hydroxyl beside trapped electrons may lie lower, as one did by 1.1 eV in r²SCAN in a cell of amorphous SnO₂. Further electrons count as the defect's if a metal within 4.2 Å of the H has a good share of them, so their trap may be a new bond beside it. Some starts at −1 moved metals, an O or the H by 1 to 3 Å to make room for one, and how fast such a form arises is unknown. The learned potential followed up only the first round of those starts, and only where that gave a new or lower form. A formation energy has the Fermi level at the conduction edge, counts O from ½O₂ and H from ½H₂ at rest, and has Kumagai and Oba's correction for a charge's images. A level (q/q′) is the Fermi level at which those charges tie. Levels are counted from the same method's conduction edge in the perfect cell, with its atoms at rest, so a negative one is in the gap and a positive one in the band. A site that has no such form, as one that traps nothing, has no value. A random sample of defects was repeated, across some tens of amorphous oxides of In or Sn with various other cations. From each method's conduction edge, 136 levels lay on average 0.53 eV higher in r²SCAN than in the RPA with G₀W₀'s edge, and 0.38 higher in HSE06 (20 and 14% of G₀W₀'s gap). DD-PBE0's and HISS's differed from the RPA's by 2 and 4% of it (root mean squares), though their gaps are 19 and 23% wider. None of those was a one-electron level, or that of a hydroxyl's own search. Shallow forms may ionise in a larger cell. Nothing that this method gives for defects in this film has been checked against measurements. Against six measured amorphous oxides with Sn or Mg, HSE06's gaps were on average 31% too narrow, and HISS's and DD-PBE0's 12 and 15% off (root mean squares). What follows is of the same method in oxides of In, Ga and Zn alone. We found no measured thermodynamic level or formation energy of this defect in an amorphous film, so those and their trends with composition are unchecked. In crystalline ZnO, r²SCAN makes H on an O site a shallow donor, as is observed. Five of hydrogen's harmonic wavenumbers in crystalline ZnO and In₂O₃ were 5.3% from measured ones in r²SCAN (root mean square, with the stretches' anharmonicity taken out), which just misses our bar of 5%. This defect's two were 8% low and 5% high. HSE06's gap of amorphous InGaZnO₄ is 21% under measured ones, and DD-PBE0's and HISS's are 8 to 9% over."], "members": [{"member": "cell 1, site 123 (Hf2Zn)", "r²SCAN": 3.54, "HSE06": 3.55, "DD-PBE0": 3.88, "HISS": 4.18, "HSE06, relaxed": 3.58}, {"member": "cell 1, site 124 (In2Hf)", "r²SCAN": 3.54, "HSE06": 3.44, "DD-PBE0": 3.78, "HISS": 4.02, "HSE06, relaxed": 3.46}, {"member": "cell 2, site 131 (In2HfZn)", "r²SCAN": 3.62, "HSE06": 3.65, "DD-PBE0": 3.99, "HISS": 4.25, "HSE06, relaxed": 3.7}, {"member": "cell 2, site 99 (In4)", "r²SCAN": 3.4, "HSE06": 3.33, "DD-PBE0": 3.67, "HISS": 3.96, "HSE06, relaxed": 3.38}, {"member": "cell 3, site 78 (In3)", "note": "Its defect led to a lower form of the cell.", "r²SCAN": 2.99, "HSE06": 2.97, "DD-PBE0": 3.3, "HISS": 3.55, "HSE06, relaxed": 3.0}, {"member": "cell 3, site 84 (In2Hf2)", "r²SCAN": 3.63, "HSE06": 3.52, "DD-PBE0": 3.85, "HISS": 4.04, "HSE06, relaxed": 3.54}, {"member": "cell 4, site 125 (Hf2)", "r²SCAN": 3.77, "HSE06": 3.75, "DD-PBE0": 4.08, "HISS": 4.31, "HSE06, relaxed": 3.79}, {"member": "cell 4, site 89 (InHfZn2)", "r²SCAN": 3.77, "HSE06": 3.8, "DD-PBE0": 4.13, "HISS": 4.44, "HSE06, relaxed": 3.84}, {"member": "cell 5, site 60 (In3Zn)", "r²SCAN": 3.63, "HSE06": 3.61, "DD-PBE0": 3.94, "HISS": 4.21, "HSE06, relaxed": 3.64}, {"member": "cell 5, site 66 (In2Zn2)", "r²SCAN": 3.68, "HSE06": 3.65, "DD-PBE0": 3.99, "HISS": 4.26, "HSE06, relaxed": 3.68}, {"member": "cell 6, site 91 (InHf2)", "r²SCAN": 3.77, "HSE06": 3.71, "DD-PBE0": 4.04, "HISS": 4.29, "HSE06, relaxed": 3.73}, {"member": "cell 6, site 97 (In2Zn2)", "r²SCAN": 3.05, "HSE06": 3.04, "DD-PBE0": 3.37, "HISS": 3.67, "HSE06, relaxed": 3.06}], "agreement": {"margin": 0.05, "all methods": {"on_each_member's_sign": {"agree": 12, "disagree": 0}, "on_each_pair's_order": {"agree": 50, "disagree": 1, "too_close_to_tell": 15}}, "HSE06 against r²SCAN": {"on_each_member's_sign": {"agree": 12, "disagree": 0}, "on_each_pair's_order": {"agree": 55, "disagree": 0, "too_close_to_tell": 11}, "mean_difference": -0.0308, "mean_absolute_difference_as_percent_of_the_mean_size": 1.2, "mean_absolute_difference_in_changes_between_members_as_percent_of_their_mean_size": 19.1}, "DD-PBE0 against r²SCAN": {"on_each_member's_sign": {"agree": 12, "disagree": 0}, "on_each_pair's_order": {"agree": 53, "disagree": 0, "too_close_to_tell": 13}, "mean_difference": 0.302, "mean_absolute_difference_as_percent_of_the_mean_size": 8.6, "mean_absolute_difference_in_changes_between_members_as_percent_of_their_mean_size": 18.6}, "HISS against r²SCAN": {"on_each_member's_sign": {"agree": 12, "disagree": 0}, "on_each_pair's_order": {"agree": 50, "disagree": 1, "too_close_to_tell": 15}, "mean_difference": 0.566, "mean_absolute_difference_as_percent_of_the_mean_size": 16.0, "mean_absolute_difference_in_changes_between_members_as_percent_of_their_mean_size": 29.8}, "HSE06, relaxed against r²SCAN": {"on_each_member's_sign": {"agree": 12, "disagree": 0}, "on_each_pair's_order": {"agree": 53, "disagree": 0, "too_close_to_tell": 13}, "mean_difference": 0.000833, "mean_absolute_difference_as_percent_of_the_mean_size": 1.1, "mean_absolute_difference_in_changes_between_members_as_percent_of_their_mean_size": 21.5}}}, {"quantity": "the formation energy at charge −1, in eV", "methods_and_checks": ["Plane-wave PAW DFT, in periodic amorphous cells of 52 to 72 metal atoms that a learned potential quenched and r²SCAN relaxed. r²SCAN found the structures, and the hybrids are single points there. DD-PBE0 has 1/ε∞ of exact exchange, and HISS is a double range-separated hybrid. \"HSE06, relaxed\" is no single point, but has each structure converged again in HSE06. At each charge DFT relaxed starting structures about the site, and for a full shell that stayed there a learned potential proposed more. The lowest form at the site was taken, which needn't be the lowest in the cell. Where hops were searched, it then settled, step by step, into any lower minimum that it reaches with its electrons kept, either over less than 0.2 eV or, if that minimum is no hop away, by a way no higher than its lowest hop. Values are for the settled form unless they say otherwise. Only forms with the H on metal were searched, and a hydroxyl beside trapped electrons may lie lower, as one did by 1.1 eV in r²SCAN in a cell of amorphous SnO₂. Further electrons count as the defect's if a metal within 4.2 Å of the H has a good share of them, so their trap may be a new bond beside it. Some starts at −1 moved metals, an O or the H by 1 to 3 Å to make room for one, and how fast such a form arises is unknown. The learned potential followed up only the first round of those starts, and only where that gave a new or lower form. A formation energy has the Fermi level at the conduction edge, counts O from ½O₂ and H from ½H₂ at rest, and has Kumagai and Oba's correction for a charge's images. A level (q/q′) is the Fermi level at which those charges tie. Levels are counted from the same method's conduction edge in the perfect cell, with its atoms at rest, so a negative one is in the gap and a positive one in the band. A site that has no such form, as one that traps nothing, has no value. A random sample of defects was repeated, across some tens of amorphous oxides of In or Sn with various other cations. From each method's conduction edge, 136 levels lay on average 0.53 eV higher in r²SCAN than in the RPA with G₀W₀'s edge, and 0.38 higher in HSE06 (20 and 14% of G₀W₀'s gap). DD-PBE0's and HISS's differed from the RPA's by 2 and 4% of it (root mean squares), though their gaps are 19 and 23% wider. None of those was a one-electron level, or that of a hydroxyl's own search. Shallow forms may ionise in a larger cell. Nothing that this method gives for defects in this film has been checked against measurements. Against six measured amorphous oxides with Sn or Mg, HSE06's gaps were on average 31% too narrow, and HISS's and DD-PBE0's 12 and 15% off (root mean squares). What follows is of the same method in oxides of In, Ga and Zn alone. We found no measured thermodynamic level or formation energy of this defect in an amorphous film, so those and their trends with composition are unchecked. In crystalline ZnO, r²SCAN makes H on an O site a shallow donor, as is observed. Five of hydrogen's harmonic wavenumbers in crystalline ZnO and In₂O₃ were 5.3% from measured ones in r²SCAN (root mean square, with the stretches' anharmonicity taken out), which just misses our bar of 5%. This defect's two were 8% low and 5% high. HSE06's gap of amorphous InGaZnO₄ is 21% under measured ones, and DD-PBE0's and HISS's are 8 to 9% over."], "members": [{"member": "cell 1, site 123 (Hf2Zn)", "r²SCAN": 5.72, "HSE06": 5.43, "DD-PBE0": 5.12, "HISS": 5.58, "HSE06, relaxed": 5.39}, {"member": "cell 1, site 124 (In2Hf)", "r²SCAN": 4.17, "HSE06": 3.69, "DD-PBE0": 3.38, "HISS": 3.58, "HSE06, relaxed": 3.66}, {"member": "cell 2, site 131 (In2HfZn)", "r²SCAN": 5.04, "HSE06": 4.67, "DD-PBE0": 4.37, "HISS": 4.79, "HSE06, relaxed": 4.62}, {"member": "cell 2, site 99 (In4)", "note": "Its trapped form is shallow in r²SCAN.", "r²SCAN": 4.26, "HSE06": 3.68, "DD-PBE0": 3.39, "HISS": 3.58, "HSE06, relaxed": 3.63}, {"member": "cell 3, site 78 (In3)", "note": "Its defect led to a lower form of the cell.", "r²SCAN": 3.55, "HSE06": 3.13, "DD-PBE0": 2.81, "HISS": 3.04, "HSE06, relaxed": 3.07}, {"member": "cell 3, site 84 (In2Hf2)", "r²SCAN": 5.0, "HSE06": 4.42, "DD-PBE0": 4.12, "HISS": 4.31, "HSE06, relaxed": 4.37}, {"member": "cell 4, site 125 (Hf2)", "r²SCAN": 4.46, "HSE06": 4.11, "DD-PBE0": 3.8, "HISS": 4.14, "HSE06, relaxed": 4.08}, {"member": "cell 4, site 89 (InHfZn2)", "r²SCAN": 4.92, "HSE06": 4.67, "DD-PBE0": 4.35, "HISS": 4.83, "HSE06, relaxed": 4.63}, {"member": "cell 5, site 60 (In3Zn)", "r²SCAN": 4.2, "HSE06": 3.62, "DD-PBE0": 3.31, "HISS": 3.51, "HSE06, relaxed": 3.59}, {"member": "cell 5, site 66 (In2Zn2)", "r²SCAN": 4.72, "HSE06": 4.36, "DD-PBE0": 4.04, "HISS": 4.46, "HSE06, relaxed": 4.32}, {"member": "cell 6, site 91 (InHf2)", "r²SCAN": 4.76, "HSE06": 4.45, "DD-PBE0": 4.13, "HISS": 4.49, "HSE06, relaxed": 4.41}, {"member": "cell 6, site 97 (In2Zn2)", "r²SCAN": 4.56, "HSE06": 4.12, "DD-PBE0": 3.82, "HISS": 4.17, "HSE06, relaxed": 4.09}], "agreement": {"margin": 0.05, "all methods": {"on_each_member's_sign": {"agree": 12, "disagree": 0}, "on_each_pair's_order": {"agree": 56, "disagree": 3, "too_close_to_tell": 7}}, "HSE06 against r²SCAN": {"on_each_member's_sign": {"agree": 12, "disagree": 0}, "on_each_pair's_order": {"agree": 58, "disagree": 1, "too_close_to_tell": 7}, "mean_difference": -0.417, "mean_absolute_difference_as_percent_of_the_mean_size": 9.0, "mean_absolute_difference_in_changes_between_members_as_percent_of_their_mean_size": 21.8}, "DD-PBE0 against r²SCAN": {"on_each_member's_sign": {"agree": 12, "disagree": 0}, "on_each_pair's_order": {"agree": 58, "disagree": 1, "too_close_to_tell": 7}, "mean_difference": -0.727, "mean_absolute_difference_as_percent_of_the_mean_size": 15.8, "mean_absolute_difference_in_changes_between_members_as_percent_of_their_mean_size": 20.7}, "HISS against r²SCAN": {"on_each_member's_sign": {"agree": 12, "disagree": 0}, "on_each_pair's_order": {"agree": 57, "disagree": 3, "too_close_to_tell": 6}, "mean_difference": -0.407, "mean_absolute_difference_as_percent_of_the_mean_size": 8.8, "mean_absolute_difference_in_changes_between_members_as_percent_of_their_mean_size": 40.8}, "HSE06, relaxed against r²SCAN": {"on_each_member's_sign": {"agree": 12, "disagree": 0}, "on_each_pair's_order": {"agree": 56, "disagree": 1, "too_close_to_tell": 9}, "mean_difference": -0.458, "mean_absolute_difference_as_percent_of_the_mean_size": 9.9, "mean_absolute_difference_in_changes_between_members_as_percent_of_their_mean_size": 22.1}}}, {"quantity": "the energy of filling the same site's vacancy from H₂, from charge 0 to +1, for each H and with electrons at the conduction edge, in eV", "methods_and_checks": ["Plane-wave PAW DFT, in periodic amorphous cells of 52 to 72 metal atoms that a learned potential quenched and r²SCAN relaxed. r²SCAN found the structures, and the hybrids are single points there. DD-PBE0 has 1/ε∞ of exact exchange, and HISS is a double range-separated hybrid. \"HSE06, relaxed\" is no single point, but has each structure converged again in HSE06. At each charge DFT relaxed starting structures about the site, and for a full shell that stayed there a learned potential proposed more. The lowest form at the site was taken, which needn't be the lowest in the cell. Where hops were searched, it then settled, step by step, into any lower minimum that it reaches with its electrons kept, either over less than 0.2 eV or, if that minimum is no hop away, by a way no higher than its lowest hop. Values are for the settled form unless they say otherwise. Only forms with the H on metal were searched, and a hydroxyl beside trapped electrons may lie lower, as one did by 1.1 eV in r²SCAN in a cell of amorphous SnO₂. Further electrons count as the defect's if a metal within 4.2 Å of the H has a good share of them, so their trap may be a new bond beside it. Some starts at −1 moved metals, an O or the H by 1 to 3 Å to make room for one, and how fast such a form arises is unknown. The learned potential followed up only the first round of those starts, and only where that gave a new or lower form. A formation energy has the Fermi level at the conduction edge, counts O from ½O₂ and H from ½H₂ at rest, and has Kumagai and Oba's correction for a charge's images. A level (q/q′) is the Fermi level at which those charges tie. Levels are counted from the same method's conduction edge in the perfect cell, with its atoms at rest, so a negative one is in the gap and a positive one in the band. A site that has no such form, as one that traps nothing, has no value. A random sample of defects was repeated, across some tens of amorphous oxides of In or Sn with various other cations. From each method's conduction edge, 136 levels lay on average 0.53 eV higher in r²SCAN than in the RPA with G₀W₀'s edge, and 0.38 higher in HSE06 (20 and 14% of G₀W₀'s gap). DD-PBE0's and HISS's differed from the RPA's by 2 and 4% of it (root mean squares), though their gaps are 19 and 23% wider. None of those was a one-electron level, or that of a hydroxyl's own search. Shallow forms may ionise in a larger cell. Nothing that this method gives for defects in this film has been checked against measurements. Against six measured amorphous oxides with Sn or Mg, HSE06's gaps were on average 31% too narrow, and HISS's and DD-PBE0's 12 and 15% off (root mean squares). What follows is of the same method in oxides of In, Ga and Zn alone. We found no measured thermodynamic level or formation energy of this defect in an amorphous film, so those and their trends with composition are unchecked. In crystalline ZnO, r²SCAN makes H on an O site a shallow donor, as is observed. Five of hydrogen's harmonic wavenumbers in crystalline ZnO and In₂O₃ were 5.3% from measured ones in r²SCAN (root mean square, with the stretches' anharmonicity taken out), which just misses our bar of 5%. This defect's two were 8% low and 5% high. HSE06's gap of amorphous InGaZnO₄ is 21% under measured ones, and DD-PBE0's and HISS's are 8 to 9% over."], "members": [{"member": "cell 1, site 123 (Hf2Zn)", "note": "The bare vacancy is shallow in r²SCAN.", "r²SCAN": -1.5, "HSE06": -1.34, "DD-PBE0": -1.03, "HISS": -1.22, "HSE06, relaxed": -1.31}, {"member": "cell 1, site 124 (In2Hf)", "r²SCAN": -0.5, "HSE06": -0.37, "DD-PBE0": -0.06, "HISS": -0.28, "HSE06, relaxed": -0.35}, {"member": "cell 2, site 131 (In2HfZn)", "r²SCAN": -0.73, "HSE06": -0.47, "DD-PBE0": -0.16, "HISS": -0.35, "HSE06, relaxed": -0.42}, {"member": "cell 2, site 99 (In4)", "r²SCAN": -0.09, "HSE06": 0.18, "DD-PBE0": 0.5, "HISS": 0.47, "HSE06, relaxed": 0.24}, {"member": "cell 3, site 84 (In2Hf2)", "r²SCAN": -0.91, "HSE06": -0.47, "DD-PBE0": -0.17, "HISS": -0.04, "HSE06, relaxed": -0.45}, {"member": "cell 4, site 89 (InHfZn2)", "r²SCAN": -0.72, "HSE06": -0.51, "DD-PBE0": -0.19, "HISS": -0.4, "HSE06, relaxed": -0.47}, {"member": "cell 5, site 60 (In3Zn)", "r²SCAN": 0.21, "HSE06": 0.52, "DD-PBE0": 0.83, "HISS": 0.77, "HSE06, relaxed": 0.55}, {"member": "cell 5, site 66 (In2Zn2)", "r²SCAN": -0.05, "HSE06": 0.13, "DD-PBE0": 0.45, "HISS": 0.29, "HSE06, relaxed": 0.16}, {"member": "cell 6, site 97 (In2Zn2)", "note": "The bare vacancy is shallow in r²SCAN.", "r²SCAN": -0.72, "HSE06": -0.62, "DD-PBE0": -0.35, "HISS": -0.7, "HSE06, relaxed": -0.54}], "agreement": {"margin": 0.05, "all methods": {"on_each_member's_sign": {"agree": 6, "disagree": 1, "too_close_to_tell": 2}, "on_each_pair's_order": {"agree": 28, "disagree": 4, "too_close_to_tell": 4}}, "HSE06 against r²SCAN": {"on_each_member's_sign": {"agree": 7, "disagree": 1, "too_close_to_tell": 1}, "on_each_pair's_order": {"agree": 29, "disagree": 1, "too_close_to_tell": 6}, "mean_difference": 0.229, "mean_absolute_difference_as_percent_of_the_mean_size": 37.9, "mean_absolute_difference_in_changes_between_members_as_percent_of_their_mean_size": 20.1}, "DD-PBE0 against r²SCAN": {"on_each_member's_sign": {"agree": 7, "disagree": 1, "too_close_to_tell": 1}, "on_each_pair's_order": {"agree": 29, "disagree": 1, "too_close_to_tell": 6}, "mean_difference": 0.537, "mean_absolute_difference_as_percent_of_the_mean_size": 89.0, "mean_absolute_difference_in_changes_between_members_as_percent_of_their_mean_size": 21.3}, "HISS against r²SCAN": {"on_each_member's_sign": {"agree": 6, "disagree": 1, "too_close_to_tell": 2}, "on_each_pair's_order": {"agree": 28, "disagree": 4, "too_close_to_tell": 4}, "mean_difference": 0.394, "mean_absolute_difference_as_percent_of_the_mean_size": 65.4, "mean_absolute_difference_in_changes_between_members_as_percent_of_their_mean_size": 46.2}, "HSE06, relaxed against r²SCAN": {"on_each_member's_sign": {"agree": 7, "disagree": 1, "too_close_to_tell": 1}, "on_each_pair's_order": {"agree": 29, "disagree": 1, "too_close_to_tell": 6}, "mean_difference": 0.269, "mean_absolute_difference_as_percent_of_the_mean_size": 44.6, "mean_absolute_difference_in_changes_between_members_as_percent_of_their_mean_size": 19.2}}}, {"quantity": "the energy of filling the same site's vacancy from H₂, from charge +2 to +1, for each H and with electrons at the conduction edge, in eV", "methods_and_checks": ["Plane-wave PAW DFT, in periodic amorphous cells of 52 to 72 metal atoms that a learned potential quenched and r²SCAN relaxed. r²SCAN found the structures, and the hybrids are single points there. DD-PBE0 has 1/ε∞ of exact exchange, and HISS is a double range-separated hybrid. \"HSE06, relaxed\" is no single point, but has each structure converged again in HSE06. At each charge DFT relaxed starting structures about the site, and for a full shell that stayed there a learned potential proposed more. The lowest form at the site was taken, which needn't be the lowest in the cell. Where hops were searched, it then settled, step by step, into any lower minimum that it reaches with its electrons kept, either over less than 0.2 eV or, if that minimum is no hop away, by a way no higher than its lowest hop. Values are for the settled form unless they say otherwise. Only forms with the H on metal were searched, and a hydroxyl beside trapped electrons may lie lower, as one did by 1.1 eV in r²SCAN in a cell of amorphous SnO₂. Further electrons count as the defect's if a metal within 4.2 Å of the H has a good share of them, so their trap may be a new bond beside it. Some starts at −1 moved metals, an O or the H by 1 to 3 Å to make room for one, and how fast such a form arises is unknown. The learned potential followed up only the first round of those starts, and only where that gave a new or lower form. A formation energy has the Fermi level at the conduction edge, counts O from ½O₂ and H from ½H₂ at rest, and has Kumagai and Oba's correction for a charge's images. A level (q/q′) is the Fermi level at which those charges tie. Levels are counted from the same method's conduction edge in the perfect cell, with its atoms at rest, so a negative one is in the gap and a positive one in the band. A site that has no such form, as one that traps nothing, has no value. A random sample of defects was repeated, across some tens of amorphous oxides of In or Sn with various other cations. From each method's conduction edge, 136 levels lay on average 0.53 eV higher in r²SCAN than in the RPA with G₀W₀'s edge, and 0.38 higher in HSE06 (20 and 14% of G₀W₀'s gap). DD-PBE0's and HISS's differed from the RPA's by 2 and 4% of it (root mean squares), though their gaps are 19 and 23% wider. None of those was a one-electron level, or that of a hydroxyl's own search. Shallow forms may ionise in a larger cell. Nothing that this method gives for defects in this film has been checked against measurements. Against six measured amorphous oxides with Sn or Mg, HSE06's gaps were on average 31% too narrow, and HISS's and DD-PBE0's 12 and 15% off (root mean squares). What follows is of the same method in oxides of In, Ga and Zn alone. We found no measured thermodynamic level or formation energy of this defect in an amorphous film, so those and their trends with composition are unchecked. In crystalline ZnO, r²SCAN makes H on an O site a shallow donor, as is observed. Five of hydrogen's harmonic wavenumbers in crystalline ZnO and In₂O₃ were 5.3% from measured ones in r²SCAN (root mean square, with the stretches' anharmonicity taken out), which just misses our bar of 5%. This defect's two were 8% low and 5% high. HSE06's gap of amorphous InGaZnO₄ is 21% under measured ones, and DD-PBE0's and HISS's are 8 to 9% over."], "members": [{"member": "cell 1, site 123 (Hf2Zn)", "r²SCAN": -0.3, "HSE06": -0.5, "DD-PBE0": -0.83, "HISS": -1.03, "HSE06, relaxed": -0.53}, {"member": "cell 1, site 124 (In2Hf)", "r²SCAN": -0.35, "HSE06": -0.58, "DD-PBE0": -0.91, "HISS": -1.23, "HSE06, relaxed": -0.62}, {"member": "cell 2, site 131 (In2HfZn)", "r²SCAN": -0.33, "HSE06": -0.53, "DD-PBE0": -0.87, "HISS": -1.09, "HSE06, relaxed": -0.56}, {"member": "cell 2, site 99 (In4)", "r²SCAN": -0.77, "HSE06": -0.92, "DD-PBE0": -1.25, "HISS": -1.37, "HSE06, relaxed": -0.93}, {"member": "cell 3, site 84 (In2Hf2)", "r²SCAN": 0.46, "HSE06": 0.13, "DD-PBE0": -0.19, "HISS": -0.53, "HSE06, relaxed": 0.09}, {"member": "cell 4, site 89 (InHfZn2)", "r²SCAN": -0.62, "HSE06": -0.72, "DD-PBE0": -1.06, "HISS": -1.09, "HSE06, relaxed": -0.68}, {"member": "cell 5, site 66 (In2Zn2)", "r²SCAN": 0.19, "HSE06": 0.06, "DD-PBE0": -0.27, "HISS": -0.29, "HSE06, relaxed": 0.06}, {"member": "cell 6, site 97 (In2Zn2)", "r²SCAN": -0.44, "HSE06": -0.57, "DD-PBE0": -0.9, "HISS": -0.94, "HSE06, relaxed": -0.6}], "agreement": {"margin": 0.05, "all methods": {"on_each_member's_sign": {"agree": 6, "disagree": 2}, "on_each_pair's_order": {"agree": 19, "disagree": 5, "too_close_to_tell": 4}}, "HSE06 against r²SCAN": {"on_each_member's_sign": {"agree": 8, "disagree": 0}, "on_each_pair's_order": {"agree": 23, "disagree": 0, "too_close_to_tell": 5}, "mean_difference": -0.184, "mean_absolute_difference_as_percent_of_the_mean_size": 42.5, "mean_absolute_difference_in_changes_between_members_as_percent_of_their_mean_size": 18.1}, "DD-PBE0 against r²SCAN": {"on_each_member's_sign": {"agree": 6, "disagree": 2}, "on_each_pair's_order": {"agree": 23, "disagree": 0, "too_close_to_tell": 5}, "mean_difference": -0.515, "mean_absolute_difference_as_percent_of_the_mean_size": 119.1, "mean_absolute_difference_in_changes_between_members_as_percent_of_their_mean_size": 17.3}, "HISS against r²SCAN": {"on_each_member's_sign": {"agree": 6, "disagree": 2}, "on_each_pair's_order": {"agree": 19, "disagree": 5, "too_close_to_tell": 4}, "mean_difference": -0.676, "mean_absolute_difference_as_percent_of_the_mean_size": 156.4, "mean_absolute_difference_in_changes_between_members_as_percent_of_their_mean_size": 50.0}, "HSE06, relaxed against r²SCAN": {"on_each_member's_sign": {"agree": 8, "disagree": 0}, "on_each_pair's_order": {"agree": 22, "disagree": 0, "too_close_to_tell": 6}, "mean_difference": -0.201, "mean_absolute_difference_as_percent_of_the_mean_size": 46.5, "mean_absolute_difference_in_changes_between_members_as_percent_of_their_mean_size": 24.0}}}, {"quantity": "the barrier of the lowest hop found at charge +1 (from H on metal to a hydroxyl), in eV", "methods_and_checks": ["Plane-wave PAW DFT, in periodic amorphous cells of 52 to 72 metal atoms that a learned potential quenched and r²SCAN relaxed. r²SCAN found the structures, and the hybrids are single points there. DD-PBE0 has 1/ε∞ of exact exchange, and HISS is a double range-separated hybrid. \"HSE06, relaxed\" is no single point, but has each structure converged again in HSE06. At each charge DFT relaxed starting structures about the site, and for a full shell that stayed there a learned potential proposed more. The lowest form at the site was taken, which needn't be the lowest in the cell. Where hops were searched, it then settled, step by step, into any lower minimum that it reaches with its electrons kept, either over less than 0.2 eV or, if that minimum is no hop away, by a way no higher than its lowest hop. Values are for the settled form unless they say otherwise. Only forms with the H on metal were searched, and a hydroxyl beside trapped electrons may lie lower, as one did by 1.1 eV in r²SCAN in a cell of amorphous SnO₂. Further electrons count as the defect's if a metal within 4.2 Å of the H has a good share of them, so their trap may be a new bond beside it. Some starts at −1 moved metals, an O or the H by 1 to 3 Å to make room for one, and how fast such a form arises is unknown. The learned potential followed up only the first round of those starts, and only where that gave a new or lower form. A hop moves an O or H by over 1.5 Å to another site, or changes what an H is bonded to. It keeps any trapped electrons at every minimum and saddle on its way, and in r²SCAN has a barrier back of at least 0.15 eV. Its barrier is r²SCAN's highest saddle over the start, with no zero-point energy or correction for images. Where it has several, those within 0.1 eV of that one were tested too, and some lower ones, as where its prefactor is large. Its rate adds the waiting time over any of them that lengthens the wait by a quarter or more in some method. An untested one may still be the slowest. A rate is along that one way, and counts no time in any minimum but the start. A hop's end may fall further. A single hop may be undone, so these aren't the activation energies of diffusion. A hop is a site's lowest of its sort in r²SCAN, even where the defect would sooner ionise. A site has no value where none of that sort was converged, and may have none where its search suggests a lower one, so those that have one needn't be typical. Nor has it one in a method in which the hop is shallow, with a filled level at its start or a counted saddle over the conduction edge or within 0.3 eV of it. A random sample of defects was repeated, across some tens of amorphous oxides of In or Sn with various other cations. Against the RPA at the same structures, 227 barriers differed by 14% of their mean in r²SCAN, 8% in HSE06, 7% in DD-PBE0 and 18% in HISS (root mean squares). On average r²SCAN's were 7% lower, and HISS's 7% higher. The following tests are of the same methods in amorphous In–Ga–Zn oxides, and not in this film. Converged again in cells eight times as large, in r²SCAN at the lower cutoff, 61 barriers moved by 0.10 eV (root mean square; 12% of their mean), and most where the defect rearranges the film widely. Nine more had saddles whose filled level lay over r²SCAN's conduction edge or within 0.3 eV of it, and at least four of those ionised. Even with their electrons kept at the defect, the nine fell by 25% on average (17% in HSE06 at those structures), and two by over 75%. Nothing that this method gives for defects in this film has been checked against measurements. Against six measured amorphous oxides with Sn or Mg, HSE06's gaps were on average 31% too narrow, and HISS's and DD-PBE0's 12 and 15% off (root mean squares). What follows is of the same method in oxides of In, Ga and Zn alone. We found no measured barrier or rate that is known to be this defect's, so these values are unchecked. Models of films' anneals and transistors' drift that were built on like calculations have missed their tests against measurements."], "members": [{"member": "cell 1, site 123 (Hf2Zn)", "r²SCAN": 1.45, "HSE06": 1.56, "DD-PBE0": 1.56, "HISS": 1.8, "HSE06, relaxed": 1.54}, {"member": "cell 1, site 124 (In2Hf)", "r²SCAN": 1.58, "HSE06": 1.7, "DD-PBE0": 1.71, "HISS": 2.02, "HSE06, relaxed": 1.71}, {"member": "cell 2, site 131 (In2HfZn)", "r²SCAN": 1.66, "HSE06": 1.65, "DD-PBE0": 1.65, "HISS": 1.93, "HSE06, relaxed": 1.64}, {"member": "cell 3, site 84 (In2Hf2)", "r²SCAN": 1.01, "HSE06": 1.09, "DD-PBE0": 1.09, "HISS": 1.29, "HSE06, relaxed": 1.1}, {"member": "cell 4, site 89 (InHfZn2)", "r²SCAN": 1.18, "HSE06": 1.24, "DD-PBE0": 1.25, "HISS": 1.46, "HSE06, relaxed": 1.24}, {"member": "cell 5, site 60 (In3Zn)", "r²SCAN": 0.91, "HSE06": 0.89, "DD-PBE0": 0.9, "HISS": 1.02, "HSE06, relaxed": 0.88}, {"member": "cell 5, site 66 (In2Zn2)", "r²SCAN": 1.11, "HSE06": 1.25, "DD-PBE0": 1.26, "HISS": 1.59, "HSE06, relaxed": 1.25}, {"member": "cell 6, site 91 (InHf2)", "r²SCAN": 1.55, "HSE06": 1.5, "DD-PBE0": 1.52, "HISS": 1.58, "HSE06, relaxed": 1.51}, {"member": "cell 6, site 97 (In2Zn2)", "r²SCAN": 1.53, "HSE06": 1.63, "DD-PBE0": 1.65, "HISS": 1.95, "HSE06, relaxed": 1.63}], "agreement": {"margin": 0.05, "all methods": {"on_each_member's_sign": {"agree": 9, "disagree": 0}, "on_each_pair's_order": {"agree": 28, "disagree": 3, "too_close_to_tell": 5}}, "HSE06 against r²SCAN": {"on_each_member's_sign": {"agree": 9, "disagree": 0}, "on_each_pair's_order": {"agree": 29, "disagree": 1, "too_close_to_tell": 6}, "mean_difference": 0.0589, "mean_absolute_difference_as_percent_of_the_mean_size": 5.8, "mean_absolute_difference_in_changes_between_members_as_percent_of_their_mean_size": 24.6}, "DD-PBE0 against r²SCAN": {"on_each_member's_sign": {"agree": 9, "disagree": 0}, "on_each_pair's_order": {"agree": 29, "disagree": 1, "too_close_to_tell": 6}, "mean_difference": 0.0678, "mean_absolute_difference_as_percent_of_the_mean_size": 5.9, "mean_absolute_difference_in_changes_between_members_as_percent_of_their_mean_size": 24.2}, "HISS against r²SCAN": {"on_each_member's_sign": {"agree": 9, "disagree": 0}, "on_each_pair's_order": {"agree": 28, "disagree": 3, "too_close_to_tell": 5}, "mean_difference": 0.296, "mean_absolute_difference_as_percent_of_the_mean_size": 22.2, "mean_absolute_difference_in_changes_between_members_as_percent_of_their_mean_size": 53.2}, "HSE06, relaxed against r²SCAN": {"on_each_member's_sign": {"agree": 9, "disagree": 0}, "on_each_pair's_order": {"agree": 29, "disagree": 1, "too_close_to_tell": 6}, "mean_difference": 0.0578, "mean_absolute_difference_as_percent_of_the_mean_size": 5.8, "mean_absolute_difference_in_changes_between_members_as_percent_of_their_mean_size": 24.7}}}, {"quantity": "the barrier of the lowest hop found at charge +1 (H moves among the metals), in eV", "methods_and_checks": ["Plane-wave PAW DFT, in periodic amorphous cells of 52 to 72 metal atoms that a learned potential quenched and r²SCAN relaxed. r²SCAN found the structures, and the hybrids are single points there. DD-PBE0 has 1/ε∞ of exact exchange, and HISS is a double range-separated hybrid. \"HSE06, relaxed\" is no single point, but has each structure converged again in HSE06. At each charge DFT relaxed starting structures about the site, and for a full shell that stayed there a learned potential proposed more. The lowest form at the site was taken, which needn't be the lowest in the cell. Where hops were searched, it then settled, step by step, into any lower minimum that it reaches with its electrons kept, either over less than 0.2 eV or, if that minimum is no hop away, by a way no higher than its lowest hop. Values are for the settled form unless they say otherwise. Only forms with the H on metal were searched, and a hydroxyl beside trapped electrons may lie lower, as one did by 1.1 eV in r²SCAN in a cell of amorphous SnO₂. Further electrons count as the defect's if a metal within 4.2 Å of the H has a good share of them, so their trap may be a new bond beside it. Some starts at −1 moved metals, an O or the H by 1 to 3 Å to make room for one, and how fast such a form arises is unknown. The learned potential followed up only the first round of those starts, and only where that gave a new or lower form. A hop moves an O or H by over 1.5 Å to another site, or changes what an H is bonded to. It keeps any trapped electrons at every minimum and saddle on its way, and in r²SCAN has a barrier back of at least 0.15 eV. Its barrier is r²SCAN's highest saddle over the start, with no zero-point energy or correction for images. Where it has several, those within 0.1 eV of that one were tested too, and some lower ones, as where its prefactor is large. Its rate adds the waiting time over any of them that lengthens the wait by a quarter or more in some method. An untested one may still be the slowest. A rate is along that one way, and counts no time in any minimum but the start. A hop's end may fall further. A single hop may be undone, so these aren't the activation energies of diffusion. A hop is a site's lowest of its sort in r²SCAN, even where the defect would sooner ionise. A site has no value where none of that sort was converged, and may have none where its search suggests a lower one, so those that have one needn't be typical. Nor has it one in a method in which the hop is shallow, with a filled level at its start or a counted saddle over the conduction edge or within 0.3 eV of it. A random sample of defects was repeated, across some tens of amorphous oxides of In or Sn with various other cations. Against the RPA at the same structures, 227 barriers differed by 14% of their mean in r²SCAN, 8% in HSE06, 7% in DD-PBE0 and 18% in HISS (root mean squares). On average r²SCAN's were 7% lower, and HISS's 7% higher. The following tests are of the same methods in amorphous In–Ga–Zn oxides, and not in this film. Converged again in cells eight times as large, in r²SCAN at the lower cutoff, 61 barriers moved by 0.10 eV (root mean square; 12% of their mean), and most where the defect rearranges the film widely. Nine more had saddles whose filled level lay over r²SCAN's conduction edge or within 0.3 eV of it, and at least four of those ionised. Even with their electrons kept at the defect, the nine fell by 25% on average (17% in HSE06 at those structures), and two by over 75%. Nothing that this method gives for defects in this film has been checked against measurements. Against six measured amorphous oxides with Sn or Mg, HSE06's gaps were on average 31% too narrow, and HISS's and DD-PBE0's 12 and 15% off (root mean squares). What follows is of the same method in oxides of In, Ga and Zn alone. We found no measured barrier or rate that is known to be this defect's, so these values are unchecked. Models of films' anneals and transistors' drift that were built on like calculations have missed their tests against measurements."], "members": [{"member": "cell 1, site 123 (Hf2Zn)", "r²SCAN": 1.77, "HSE06": 1.78, "DD-PBE0": 1.79, "HISS": 1.93, "HSE06, relaxed": 1.77}, {"member": "cell 1, site 124 (In2Hf)", "r²SCAN": 0.96, "HSE06": 0.92, "DD-PBE0": 0.93, "HISS": 0.96, "HSE06, relaxed": 0.91}, {"member": "cell 2, site 131 (In2HfZn)", "r²SCAN": 1.94, "HSE06": 2.03, "DD-PBE0": 2.03, "HISS": 2.25}, {"member": "cell 3, site 84 (In2Hf2)", "r²SCAN": 1.52, "HSE06": 1.64, "DD-PBE0": 1.64, "HISS": 1.83, "HSE06, relaxed": 1.64}, {"member": "cell 4, site 125 (Hf2)", "r²SCAN": 0.72, "HSE06": 0.76, "DD-PBE0": 0.76, "HISS": 0.84, "HSE06, relaxed": 0.76}, {"member": "cell 5, site 60 (In3Zn)", "r²SCAN": 1.1, "HSE06": 1.03, "DD-PBE0": 1.04, "HISS": 1.03}, {"member": "cell 5, site 66 (In2Zn2)", "r²SCAN": 0.41, "HSE06": 0.44, "DD-PBE0": 0.45, "HISS": 0.48, "HSE06, relaxed": 0.45}, {"member": "cell 6, site 91 (InHf2)", "r²SCAN": 0.91, "HSE06": 0.92, "DD-PBE0": 0.93, "HISS": 0.96, "HSE06, relaxed": 0.93}, {"member": "cell 6, site 97 (In2Zn2)", "r²SCAN": 1.2, "HSE06": 1.24, "DD-PBE0": 1.25, "HISS": 1.31, "HSE06, relaxed": 1.24}], "agreement": {"margin": 0.05, "all methods": {"on_each_member's_sign": {"agree": 9, "disagree": 0}, "on_each_pair's_order": {"agree": 35, "disagree": 0, "too_close_to_tell": 1}}, "HSE06 against r²SCAN": {"on_each_member's_sign": {"agree": 9, "disagree": 0}, "on_each_pair's_order": {"agree": 35, "disagree": 0, "too_close_to_tell": 1}, "mean_difference": 0.0256, "mean_absolute_difference_as_percent_of_the_mean_size": 4.3, "mean_absolute_difference_in_changes_between_members_as_percent_of_their_mean_size": 11.6}, "DD-PBE0 against r²SCAN": {"on_each_member's_sign": {"agree": 9, "disagree": 0}, "on_each_pair's_order": {"agree": 35, "disagree": 0, "too_close_to_tell": 1}, "mean_difference": 0.0322, "mean_absolute_difference_as_percent_of_the_mean_size": 4.5, "mean_absolute_difference_in_changes_between_members_as_percent_of_their_mean_size": 10.8}, "HISS against r²SCAN": {"on_each_member's_sign": {"agree": 9, "disagree": 0}, "on_each_pair's_order": {"agree": 35, "disagree": 0, "too_close_to_tell": 1}, "mean_difference": 0.118, "mean_absolute_difference_as_percent_of_the_mean_size": 11.4, "mean_absolute_difference_in_changes_between_members_as_percent_of_their_mean_size": 25.3}, "HSE06, relaxed against r²SCAN": {"on_each_member's_sign": {"agree": 7, "disagree": 0}, "on_each_pair's_order": {"agree": 20, "disagree": 0, "too_close_to_tell": 1}, "mean_difference": 0.03, "mean_absolute_difference_as_percent_of_the_mean_size": 4.1, "mean_absolute_difference_in_changes_between_members_as_percent_of_their_mean_size": 10.2}}}, {"quantity": "the barrier of the lowest hop found at charge +1 (the O about the H rearrange), in eV", "methods_and_checks": ["Plane-wave PAW DFT, in periodic amorphous cells of 52 to 72 metal atoms that a learned potential quenched and r²SCAN relaxed. r²SCAN found the structures, and the hybrids are single points there. DD-PBE0 has 1/ε∞ of exact exchange, and HISS is a double range-separated hybrid. \"HSE06, relaxed\" is no single point, but has each structure converged again in HSE06. At each charge DFT relaxed starting structures about the site, and for a full shell that stayed there a learned potential proposed more. The lowest form at the site was taken, which needn't be the lowest in the cell. Where hops were searched, it then settled, step by step, into any lower minimum that it reaches with its electrons kept, either over less than 0.2 eV or, if that minimum is no hop away, by a way no higher than its lowest hop. Values are for the settled form unless they say otherwise. Only forms with the H on metal were searched, and a hydroxyl beside trapped electrons may lie lower, as one did by 1.1 eV in r²SCAN in a cell of amorphous SnO₂. Further electrons count as the defect's if a metal within 4.2 Å of the H has a good share of them, so their trap may be a new bond beside it. Some starts at −1 moved metals, an O or the H by 1 to 3 Å to make room for one, and how fast such a form arises is unknown. The learned potential followed up only the first round of those starts, and only where that gave a new or lower form. A hop moves an O or H by over 1.5 Å to another site, or changes what an H is bonded to. It keeps any trapped electrons at every minimum and saddle on its way, and in r²SCAN has a barrier back of at least 0.15 eV. Its barrier is r²SCAN's highest saddle over the start, with no zero-point energy or correction for images. Where it has several, those within 0.1 eV of that one were tested too, and some lower ones, as where its prefactor is large. Its rate adds the waiting time over any of them that lengthens the wait by a quarter or more in some method. An untested one may still be the slowest. A rate is along that one way, and counts no time in any minimum but the start. A hop's end may fall further. A single hop may be undone, so these aren't the activation energies of diffusion. A hop is a site's lowest of its sort in r²SCAN, even where the defect would sooner ionise. A site has no value where none of that sort was converged, and may have none where its search suggests a lower one, so those that have one needn't be typical. Nor has it one in a method in which the hop is shallow, with a filled level at its start or a counted saddle over the conduction edge or within 0.3 eV of it. A random sample of defects was repeated, across some tens of amorphous oxides of In or Sn with various other cations. Against the RPA at the same structures, 227 barriers differed by 14% of their mean in r²SCAN, 8% in HSE06, 7% in DD-PBE0 and 18% in HISS (root mean squares). On average r²SCAN's were 7% lower, and HISS's 7% higher. The following tests are of the same methods in amorphous In–Ga–Zn oxides, and not in this film. Converged again in cells eight times as large, in r²SCAN at the lower cutoff, 61 barriers moved by 0.10 eV (root mean square; 12% of their mean), and most where the defect rearranges the film widely. Nine more had saddles whose filled level lay over r²SCAN's conduction edge or within 0.3 eV of it, and at least four of those ionised. Even with their electrons kept at the defect, the nine fell by 25% on average (17% in HSE06 at those structures), and two by over 75%. Nothing that this method gives for defects in this film has been checked against measurements. Against six measured amorphous oxides with Sn or Mg, HSE06's gaps were on average 31% too narrow, and HISS's and DD-PBE0's 12 and 15% off (root mean squares). What follows is of the same method in oxides of In, Ga and Zn alone. We found no measured barrier or rate that is known to be this defect's, so these values are unchecked. Models of films' anneals and transistors' drift that were built on like calculations have missed their tests against measurements."], "members": [{"member": "cell 2, site 99 (In4)", "r²SCAN": 0.32, "HSE06": 0.29, "DD-PBE0": 0.29, "HISS": 0.2, "HSE06, relaxed": 0.29}, {"member": "cell 3, site 78 (In3)", "note": "Its defect led to a lower form of the cell.", "r²SCAN": 0.42, "HSE06": 0.52, "DD-PBE0": 0.52, "HISS": 0.63, "HSE06, relaxed": 0.51}], "agreement": {"margin": 0.05, "all methods": {"on_each_member's_sign": {"agree": 2, "disagree": 0}, "on_each_pair's_order": {"agree": 1, "disagree": 0}}, "HSE06 against r²SCAN": {"on_each_member's_sign": {"agree": 2, "disagree": 0}, "on_each_pair's_order": {"agree": 1, "disagree": 0}, "mean_difference": 0.035, "mean_absolute_difference_as_percent_of_the_mean_size": 17.6, "mean_absolute_difference_in_changes_between_members_as_percent_of_their_mean_size": 130.0}, "DD-PBE0 against r²SCAN": {"on_each_member's_sign": {"agree": 2, "disagree": 0}, "on_each_pair's_order": {"agree": 1, "disagree": 0}, "mean_difference": 0.035, "mean_absolute_difference_as_percent_of_the_mean_size": 17.6, "mean_absolute_difference_in_changes_between_members_as_percent_of_their_mean_size": 130.0}, "HISS against r²SCAN": {"on_each_member's_sign": {"agree": 2, "disagree": 0}, "on_each_pair's_order": {"agree": 1, "disagree": 0}, "mean_difference": 0.045, "mean_absolute_difference_as_percent_of_the_mean_size": 44.6, "mean_absolute_difference_in_changes_between_members_as_percent_of_their_mean_size": 330.0}, "HSE06, relaxed against r²SCAN": {"on_each_member's_sign": {"agree": 2, "disagree": 0}, "on_each_pair's_order": {"agree": 1, "disagree": 0}, "mean_difference": 0.03, "mean_absolute_difference_as_percent_of_the_mean_size": 16.2, "mean_absolute_difference_in_changes_between_members_as_percent_of_their_mean_size": 120.0}}}]}